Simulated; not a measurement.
{"formula": "Na2RaCoV2O8", "space_group": "P-3", "property": "refractive index and optical absorption", "method": {"name": "r²SCAN+U by independent particles, moved to HSE06's gap, without excitons, local fields, phonons or spin–orbit coupling", "program": "dft", "known_error": "We have no test on magnets, and in our tests on 54 other crystals with direct gaps over 1.2 eV, it missed the refractive index measured below the gap by 3% on average."}, "notes": ["In a magnet one shift for all transitions is crude, and those within an ion's own shell, which colour many such crystals, are missing.", "The onsets share the error of HSE06's gap. In our tests on 44 magnetic insulators of 3d metals, HSE06 missed the measured gap, mostly an edge of absorption, by 0.7 eV on average, and was usually too wide.", "The remaining notes are on the crystal's structure and ground state.", "Nearly all the compounds of Ra from which the hull is built are copies of like elements' compounds, so a missing competing phase is likelier than usual.", "In our tests on oxides, the gap in r²SCAN with a U missed measured ones by 0.5 eV on average, and was about as often too wide as too narrow.", "r²SCAN+U can choose the wrong magnetic order, or give one to a crystal that really has none.", "With a U, an order of the d orbitals can distort a crystal far more than it really does."], "caution": "Some of these results are doubtful; see the notes after them.", "values": {"refractive_index_at_long_wavelengths": 1.98, "electronic_permittivity": 3.93, "refractive_index_at_589_nm": 2.04, "refractive_index_at_589_nm_by_polarisation": {"across c": 2.03, "along c": 2.06}, "birefringence_at_long_wavelengths": 0.028, "birefringence_at_589_nm": 0.027, "abbe_number": 24, "onset_of_direct_absorption_at_1_per_μm_eV": 4.05, "onset_above_band_gap_eV": 0.33, "onset_of_direct_absorption_at_10_per_μm_eV": 4.38, "direct_absorption_at_589_nm_per_μm": 0, "efficiency_of_an_ideal_solar_cell_0.5_μm_thick_by_direct_absorption_percent": 0.0}, "structure": {"cell": {"a": 5.543, "c": 7.161}, "sites": [["Na", "2d", "1/3", "2/3", 0.3282], ["Ra", "1a", 0, 0, 0], ["Co", "1b", 0, 0, 0.5], ["V", "2d", "1/3", "2/3", 0.7566], ["O", "2d", "1/3", "2/3", 0.9924], ["O", "6g", 0.0989, 0.3401, 0.6745]], "relaxed_in": "r²SCAN+U (U = 2.3 eV on Co and 1 eV on V)", "starting_structure": "a guess, made by putting other elements into another crystal's structure, with its cell estimated from like compounds, by learned potentials and a fit to DFT's volumes"}, "ground_state": {"method": "r²SCAN+U", "program": "dft", "energy_above_hull_meV_per_atom": 0, "magnetic_order": "ferromagnetic", "kind_of_order_is_decided_in_this_method": false}, "notes_on_the_results": {"notes": ["Every transition is moved up by 0.85 eV, which makes the least direct gap 3.98 eV, as in HSE06. The band gap in HSE06 is 3.72 eV, and without phonons nothing is absorbed between the two.", "The transition across r²SCAN+U's least direct gap, at Γ, is forbidden or nearly so: its Kane energy 2|p|²/m is under 0.01 eV. The first transition at that point whose mean Kane energy is 1 eV or more lies 1.09 eV higher.", "Some polarisation reaches 1 per μm at 4.01 eV, and at 4.11 eV all of them do, a spread of 0.09 eV. By axis, it is first reached at 4.05 eV across c and 4.07 eV along c.", "Up to 11 eV, the mean ε₂, smoothed by 0.1 eV, has 5 peaks, of which the lowest in energy and the most prominent are 2.3 at 5.0 eV, 4.8 at 5.7 eV, 5.0 at 7.1 eV and 4.6 at 9.0 eV.", "The order of its spins splits polarisations that the given structure makes alike, so the spread of the onsets is unsure, and the birefringence may owe something to that order.", "The remaining notes are on the crystal's structure and ground state.", "The crystal's relaxation began in space group P-3m1 with 14 atoms in the primitive cell, and didn't keep that symmetry.", "The magnetic order is undecided, since the lowest states are too close to rank with confidence.", "The gap depends on the order: in r²SCAN+U and on the same k-points, another state, with opposed spins and no net moment, has a gap that is 0.06 eV wider."]}, "run_times": {"this_property": ["HSE06 single point with band energies (14 atoms, 48 k-points, bands at 5 k-points, spin-polarised): 79 s on 32 vCPUs (Intel Xeon).", "r²SCAN+U single point with independent-particle optics, 2 runs (14 atoms, 224 k-points, spin-polarised): 44 s (1 k-point for the optics, 43 empty bands) and 10 min (62 empty bands, k·p interpolation between the k-points) on 16 vCPUs (AMD EPYC).", "Together these used 3.7 vCPU-hours."]}}